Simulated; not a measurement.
{"formula": "BaWN3", "space_group": "P1", "property": "effective masses", "method": {"name": "r²SCAN without spin–orbit coupling or phonons, as the bare bands' conductivity masses, averaged over each edge's carriers at 300 K", "program": "The DFT code and BoltzTraP2 26.3.1", "known_error": "In our tests against HSE06 with spin–orbit coupling, r²SCAN's mean masses were 8% off for the electrons of 12 semiconductors and 13% off for the holes of nine, which were mostly too light."}, "notes": ["A carrier's mass is the harmonic mean over directions.", "The distance to the next band is the least at one k-point, among the states within 0.1 eV of the edge.", "Spin–orbit coupling on its heavy atoms can change the masses markedly.", "Coordinates of k are in the reciprocal axes of the conventional cell.", "The remaining notes are on the crystal's structure and ground state.", "The gap in r²SCAN is typically 20 to 30% too narrow, by our tests.", "With spin–orbit coupling a gap in r²SCAN is usually too narrow, so it needn't be nearer the real one than the gap without."], "caution": "The crystal's structure or ground state is in some doubt; see the notes after the results.", "values": {"electron_mass_mₑ": 1.2, "electron_masses_by_direction_mₑ": {"at 8° from [1−10]": 0.83, "at 23° from [110]": 1.1, "at 9° from c": 2.6}, "electron_density_of_states_mass_mₑ": 2.0, "effective_density_of_conduction_states_at_300_K_per_cm3": 6.8e+19, "conduction_bottom_at": "near k = (0.2, 0.15, −0.39)", "distance_to_the_next_conduction_band_eV": 0.34, "hole_mass_mₑ": 1.4, "hole_masses_by_direction_mₑ": {"at 14° from a": 0.8, "at 14° from the normal to the ab plane": 1.2, "at 2° from the normal to the ac plane": 12}, "hole_density_of_states_mass_mₑ": 2.0, "effective_density_of_valence_states_at_300_K_per_cm3": 7.3e+19, "valence_top_at": "zone-boundary point k = (0.5, 0, 0.5)", "distance_to_the_next_valence_band_eV": 0.51}, "structure": {"cell": {"a": 4.296, "b": 6.08, "c": 6.495, "alpha": 88.33, "beta": 89.79, "gamma": 88.25}, "sites": [["Ba", "1a", 0, 0, 0], ["Ba", "1a", 0.0199, 0.418, 0.3983], ["W", "1a", 0.5097, 0.4783, 0.8253], ["W", "1a", 0.5516, 0.966, 0.525], ["N", "1a", 0.1718, 0.5492, 0.0148], ["N", "1a", 0.4641, 0.1947, 0.7325], ["N", "1a", 0.481, 0.6447, 0.5843], ["N", "1a", 0.4951, 0.0842, 0.2688], ["N", "1a", 0.8737, 0.5252, 0.9599], ["N", "1a", 0.969, 0.9548, 0.5532]], "relaxed_in": "r²SCAN", "starting_structure": "a calculated one from the Alexandria database"}, "ground_state": {"method": "r²SCAN", "program": "dft", "energy_above_hull_meV_per_atom": 79, "magnetic_order": "none"}, "notes_on_the_results": {"notes": ["The remaining notes are on the crystal's structure and ground state.", "Another structure of this formula, one from the Materials Project in space group P2_1/c, lies 42 meV per atom below the crystal."]}, "run_times": {"this_property": ["r²SCAN single point with band energies, 5 runs (10 atoms, 54 k-points): from 12 s (bands at 162 k-points) to 25 s (bands at 286 k-points) on 16 vCPUs (Intel Xeon), summing to 85 s.", "r²SCAN single point with band energies (10 atoms, 54 k-points, bands at 1 k-point): 7 s on 4 vCPUs (Intel Xeon).", "BoltzTraP2, band interpolation and Boltzmann transport (10 atoms, 3 bands, 665 irreducible k-points): 9 s on 4 vCPUs (AMD EPYC).", "Together these used 24 vCPU-minutes."]}}